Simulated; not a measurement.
{"formula": "Hg2P3Cl", "space_group": "C2/c", "property": "point defect", "of": {"defect": "Cl vacancy"}, "method": {"name": "r²SCAN supercell at one k-point, searched from several starting structures in PBEsol, corrected for its size, and set against HSE06's band edges", "program": "VASP 6.6.1, with our DFT code for the band edges and the permittivity, and pydefect 0.10.1 for the correction", "known_error": "Seven anion vacancies' levels were 0.6 eV from measured ones on average; formation energies were 0.5 eV off for Schottky and Frenkel pairs, nearly all in halides, and a like calculation of neutral oxygen vacancies was 0.8 eV off."}, "notes": ["Charges from +3 to −1 were calculated, in a supercell of 48 atoms whose images lie 10.2 Å apart. There, at one mean-value k-point, away from Γ, VASP relaxed 15 defect structures with PBEsol, and then, with r²SCAN, the best at each charge that the defect held. A relaxation stops, often at its first step in the second functional, once it is predicted to gain under 4 meV more in the first or 8 meV in the second, and that gain is counted. One that runs out of steps may have up to 50 meV left. The size correction (after Kumagai and Oba) uses a static permittivity of 17 to 22 by axis.", "The remaining notes are on the crystal's structure and ground state.", "The gap in r²SCAN is typically 20 to 30% too narrow, by our tests."], "caution": "Some of these results are doubtful; see the notes after them.", "structure": {"cell": {"a": 7.902, "b": 8.888, "c": 7.697, "beta": 97.99}, "sites": [["Hg", "8f", 0.2238, 0.1352, 0.1673], ["P", "4e", 0, 0.306, 0.25], ["P", "8f", 0.117, 0.4426, 0.4736], ["Cl", "4e", 0, 0.8722, 0.25]], "relaxed_in": "r²SCAN", "starting_structure": "a calculated one from the Materials Project"}, "values": {"host_band_gap_eV": 1.74, "stable_charges": [1, -1], "transition_levels": [{"charges": "+1/-1", "above_valence_band_eV": 1.14, "below_conduction_band_eV": 0.6}], "formation_energy_with_fermi_level_at_valence_band_top_eV": {"+1": -0.69, "0": 1.0, "-1": 1.59}, "formation_energy_with_fermi_level_in_mid_gap_eV": 0.18, "growth_for_these_energies": {"favours_the_defect": "most", "chemical_potentials_from_elements_at_0_K_eV": {"Cl": -1.72}, "in_equilibrium_with": ["elemental Hg", "solid HgP₂ (structure by analogy)"]}, "opposite_growth": {"chemical_potentials_from_elements_at_0_K_eV": {"Cl": -1.21}, "in_equilibrium_with": ["elemental P", "solid Hg₇P₄Cl₆ (structure by analogy)"], "adds_to_formation_energy_eV": 0.51}}, "ground_state": {"method": "r²SCAN", "program": "our DFT code", "energy_above_hull_meV_per_atom": 0, "magnetic_order": "none"}, "notes_on_the_results": {"notes": ["Aligned by the mean electrostatic potential, HSE06's valence-band top lies 0.23 eV below r²SCAN's, and its conduction-band bottom 0.13 eV above r²SCAN's, whose gap is 1.39 eV with the supercell's settings. These values leave out spin–orbit coupling, which hardly changes the ground state's gap. Unless it is said below, a deep level stays put while those edges move, so its depth changes by that edge's shift.", "The level (+1/−1) takes more than one electron at once (negative U), and there the charge 0 lies 0.54 eV higher.", "At a charge of +1, its 6 nearest Hg (at first 3.04 to 3.45 Å away) move about 0.1 Å outwards. At a charge of −1, one Hg atom nearby moves 2.5 Å, into the empty site, and then has 5 Hg at 3.17 to 3.68 Å and 6 P at 3.20 to 3.82 Å.", "At a charge of +1 at least one starting structure didn't settle, or rearranged the whole cell, and is left out.", "Cl₂ is taken as no richer than at 1000 K and 1 bar, and all else is at 0 K. With the Fermi level less than 0.69 eV above the valence-band top, or less than 0.15 eV below the conduction-band bottom, its energy is below zero, so it would form until it had pushed the Fermi level back.", "At a charge of −1 it has in effect become Hg on Cl's site beside a vacancy of Hg. No barrier to that change was calculated, so a plain vacancy may persist, with other levels. Only the nearest neighbours are listed, so longer bonds may be left out."]}, "run_times": {"this_property": ["Our DFT code, r²SCAN single point (12 atoms, 36 k-points): 8 s on 4 vCPUs (AMD EPYC).", "Our DFT code, r²SCAN single point (12 atoms, 192 k-points): 7 s on 16 vCPUs (AMD EPYC).", "Our DFT code, HSE06 single point with band energies (12 atoms, 63 k-points, bands at 3 k-points): 2.4 min on 16 vCPUs (AMD EPYC).", "Our DFT code, r²SCAN single point with band energies (12 atoms, 75 k-points, bands at 4 k-points): 11 s on 4 vCPUs (AMD EPYC).", "Our DFT code, r²SCAN DFPT Γ-point phonons, permittivity and Born charges with their ground state (12 atoms, 60 k-points, further k-points of its own for the field's response): 69 s on 16 vCPUs (Intel Xeon).", "pydefect, finite-size charge corrections, 14 runs: 2 to 3 s each on 4 vCPUs, summing to 32 s.", "Its runs, timed or not, include those on the perfect crystal, and any on an element, but not those behind its hull of competing phases."]}}